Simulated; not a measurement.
{"formula": "BaGaSnH", "space_group": "P3m1", "property": "point defect", "of": {"defect": "interstitial Ga"}, "method": {"name": "r²SCAN supercell at one k-point, searched from several starting structures in PBEsol, corrected for its size, and set against HSE06's band edges", "program": "VASP 6.6.1, with our DFT code for the band edges and the permittivity, and pydefect 0.10.1 for the correction"}, "notes": ["Charges from +3 to +1 were calculated, in a supercell of 48 atoms whose images lie 10.6 Å apart. There, at one mean-value k-point, away from Γ, VASP relaxed eight defect structures with PBEsol, and then, with r²SCAN, the best at each charge that the defect held. A relaxation stops, often at its first step in the second functional, once it is predicted to gain under 4 meV more in the first or 8 meV in the second, and that gain is counted. One that runs out of steps may have up to 50 meV left. The size correction (after Kumagai and Oba) uses a static permittivity of 16 to 22 by axis. Across a direct gap of only 0.55 eV that permittivity may be too large, and so the correction too small.", "The remaining notes are on the crystal's structure and ground state.", "With spin–orbit coupling a gap in r²SCAN is usually too narrow, so it needn't be nearer the real one than the gap without."], "caution": "Some of these results are doubtful; see the notes after them.", "structure": {"cell": {"a": 4.561, "c": 5.387}, "sites": [["Ba", "1a", 0, 0, 0], ["Ga", "1b", "1/3", "2/3", 0.4172], ["Sn", "1c", "2/3", "1/3", 0.5419], ["H", "1b", "1/3", "2/3", 0.0985]], "relaxed_in": "r²SCAN", "starting_structure": "a calculated one from the Materials Project"}, "values": {"host_band_gap_eV": 0.82, "stable_charges": [3, 2, 1, 0], "further_charges_may_be_stable": true, "transition_levels": [{"charges": "+3/+2", "above_valence_band_eV": 0.17, "below_conduction_band_eV": 0.65}, {"charges": "+2/+1", "above_valence_band_eV": 0.21, "below_conduction_band_eV": 0.61}, {"charges": "+1/0", "above_valence_band_eV": 0.82, "below_conduction_band_eV": 0.0, "kind": "shallow donor"}], "formation_energy_with_fermi_level_at_valence_band_top_eV": {"+3": 2.0, "+2": 2.17, "+1": 2.38, "0": 3.19}, "formation_energy_with_fermi_level_in_mid_gap_eV": 2.79, "growth_for_these_energies": {"chemical_potentials_from_elements_at_0_K_eV": {"Ga": -0.3}, "in_equilibrium_with": ["solid BaSn₂ from the Materials Project", "solid BaGa₄ from the Materials Project", "solid BaGaSn (structure by analogy)"]}, "opposite_growth": {"chemical_potentials_from_elements_at_0_K_eV": {"Ga": -0.33}, "in_equilibrium_with": ["solid BaGaSn (structure by analogy)", "solid BaSn from the Materials Project"], "adds_to_formation_energy_eV": 0.03}, "unpaired_electrons": {"+3": 0, "+2": 1, "+1": 0}, "capture_of_a_carrier": {"charge_before": 2, "captures": "electron", "zero_phonon_line_eV": 0.61, "relaxation_energy_eV": 0.19, "mean_phonon_energy_meV": 59, "huang_rhys_factor": null, "classical_barrier_to_nonradiative_capture_eV": 0.24, "emission_peak_if_radiative_eV": 0.42, "emission_width_at_300_K_eV": 0.28}}, "ground_state": {"method": "r²SCAN", "program": "our DFT code", "energy_above_hull_meV_per_atom": 0, "magnetic_order": "none"}, "notes_on_the_results": {"notes": ["Aligned by the mean electrostatic potential, HSE06's valence-band top lies 0.12 eV below r²SCAN's, and its conduction-band bottom 0.20 eV above r²SCAN's, whose gap is 0.50 eV with the supercell's settings. These values leave out spin–orbit coupling, which narrows the ground state's gap by 0.13 eV. Unless it is said below, a deep level stays put while those edges move, so its depth changes by that edge's shift.", "The level (+1/0) is shallow: no supercell had that charge, and a hydrogen-like model with a calculated band mass of 0.074 free-electron masses binds it by under 0.01 eV.", "At a charge of +3, it has 1 H at 1.75 Å, and one Ga atom has moved 0.8 Å away from it. At a charge of +2, with one unpaired electron and 57% of the atoms' spin on two Ga and three Sn, it has 1 H at 1.98 Å and 3 Sn at 2.80 to 2.83 Å, and one Ga atom has moved 0.8 Å away from it. At a charge of +1, it has 1 H at 2.18 Å, 1 Ga at 2.48 Å and 3 Sn at 2.85 to 2.89 Å, and one Ga atom has moved 0.7 Å away from it.", "By these energies the crystal can't form from H₂ at 1000 K and 1 bar (−0.71 eV for H), so the growth that needs the least of that gas is taken, whether or not it is the best. From its element at 0 K, whatever else that would form, it costs 0.30 eV less.", "At a charge of +2 the defect can capture an electron from the conduction-band bottom, which frees 0.61 eV. The atoms then move, by 2.7 amu^½ Å in mass-weighted distance, and give 0.19 eV to phonons, so the emission peaks at 0.42 eV. Of that relaxation, 0.03 eV is the correction for the cell's size, mostly for the ions' polarisation beyond it. The motion and its forces are only those within the cell. By the forces that set off that motion, the phonons' mean energy is 59 meV, and so the Huang–Rhys factor is 3.2. That makes the band 0.25 eV wide at half its height in the cold, and 0.28 eV at 300 K. The two states' parabolas cross 0.24 eV up, which is the classical barrier to capture without light. Any error in HSE06's gap passes into these energies. Stiff modes rule the phonons' mean energy, and far softer ones the atoms' motion, so that Huang–Rhys factor can't be trusted. In our tests in GaN, this method's emission peaks were 0.15 to 0.9 eV too low.", "No run was made at a charge of 0, so a deeper state there isn't ruled out. No run was made at a negative charge, since the search stops where PBEsol shows no level of the defect's own for more electrons, so such a state isn't ruled out. That near the valence-band top, and at so high a charge, (+3/+2) and (+2/+1) may not lie in the gap at all, given the error of the correction for the cell's size.", "The charge +2 is stable by only 0.02 eV, which is within this method's error, so it may not be stable at all. Each charge's spin was chosen at a k-point that splits degenerate levels, and in PBEsol unless another came close there, so a higher one may be the true one. Only its likeliest places were calculated, so a lower one may have been missed. Only the nearest neighbours are listed, so longer bonds may be left out.", "The remaining notes are on the crystal's structure and ground state.", "At its size, the gap in r²SCAN is typically 20 to 40% too narrow, by our tests, and can be under half the real one."], "on_the_method": {"known_error": "This sort of defect wasn't checked systematically, but donors' levels deeper than 0.1 eV were 0.4 eV from measured ones on average, and anion vacancies' 0.6 eV; formation energies were 0.5 eV off for Schottky and Frenkel pairs, nearly all in halides, and a like calculation of neutral oxygen vacancies was 0.8 eV off."}}, "run_times": {"this_property": ["Our DFT code, r²SCAN single point (4 atoms, 5×5×5 k-mesh): 6 s on 4 vCPUs (Intel Xeon).", "Our DFT code, HSE06 single point (4 atoms, 144 k-points): 18 s on 16 vCPUs (Intel Xeon).", "Our DFT code, r²SCAN single point with band energies (4 atoms, 243 k-points, bands at 4 k-points): 8 s on 4 vCPUs (Intel Xeon).", "Our DFT code, r²SCAN DFPT Γ-point phonons, permittivity and Born charges with their ground state (4 atoms, 448 k-points, 1,183-point k-mesh for the density and further k-points of its own for the field's response): 34 s on 16 vCPUs (AMD EPYC).", "pydefect, finite-size charge corrections, 13 runs: 2 to 3 s each on 4 vCPUs (Intel Xeon), summing to 31 s.", "Its runs, timed or not, include those on the perfect crystal, and any on an element, but not those behind its hull of competing phases."]}}